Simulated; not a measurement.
{"material": "amorphous Hf₀.₆Si₀.₄O₁.₄₅N₀.₃₆ on InAlAs₂", "family": "amorphous insulators on silicon, germanium and other cubic channels", "design": {"channel": "InAlAs2", "host": "Hf", "guest": "Si", "share": 0.4, "nitrogen": 0.2}, "what": "one periodic stack of amorphous Hf₀.₆Si₀.₄O₁.₄₅N₀.₃₆ and InAlAs₂(001), with two interfaces", "formula": "Al24Hf32In24As40N22O85Si21", "method": "A stack is periodic, with two abrupt interfaces on InAlAs₂(001), and has no native oxide, interlayer, hydrogen or fixed charge. Both of the channel's faces end in Al and In. The insulator has just enough extra anions to take the electrons of the faces' cut bonds. The channel is an unstrained, ordered cell of eight atoms, and not a random alloy. The insulator was melted and quenched between the faces by the learned potential PET-MAD, with every mass set to 25 u, under restraints that keep the channel whole, its back bonds free of anions, the anions apart and the film unpolarised. Then r²SCAN relaxed it for up to about eight steps at one k-point, with the channel's inner planes held, and lined up the two sides by the potentials at their atoms. The insulator's edges are medians over 6 cells of the glass alone, which PET-MAD quenched and r²SCAN relaxed. They are from PBE0 with 1/ε∞ of exact exchange, in one snapshot of PET-MAD's zero-point and 300 K vibrations. The channel's edges are HSE06's at r²SCAN's lattice, with the valence edge raised as spin–orbit coupling raises r²SCAN's. The code is our DFT code, but for the channel's lattice and spin–orbit shift and the glass's ε∞, which are VASP's.", "check_against_measurements": {"summary": "This method failed its check, against internal photoemission from one group on 12 channels and photoemission from seven groups on silicon. Between channels, a change in the insulator's conduction edge over the channel's valence edge was 0.68 eV off (root mean square), where 0.5 was allowed and predicting no change gives 0.70. A change of insulator was 0.69 eV off for electrons, against 0.64, and 0.87 for holes, against 0.92. Without silica, both were about twice as far off as predicting no change. Against internal photoemission, the conduction edges of insulators other than silica lay 0.5 eV too low on silicon, on average, and 0.5 eV too high on germanium. Barriers for holes were 0.7 eV too high on average, and Al₂O₃'s and HfO₂'s on silicon 0.9 to 2.3 eV too high. Nine of the alloy channels weren't compared, SiGe among them. The channel's gap, which the barrier for electrons subtracts, is unchecked, as are the density, the permittivity and the bonds.", "properties": {}}, "caveats": ["The potential feels no long-range field, and it sets where the ions near the interface end up, and so the interface's dipole. Melting eight pairs again in r²SCAN moved their mean barriers by up to 0.7 eV, and the standard errors leave that out.", "A stack has a gap if r²SCAN gives it over 0.3 eV at its one k-point. The others are averaged in, and the mean is unsound if they are the majority.", "By our own rule, a cell is partly crystallised if its cations' strongest Bragg peak is over half a perfect crystal's. Glassy ones have 0.15 to 0.4 of it, and some lie between.", "The hybrid's gaps of these glasses can miss those of real films by about 2 eV either way. Silica's is 9.9 eV against a measured 8.9 (Afanas'ev and Stesmans, 2000)."], "this_stack": {"electron_barrier_ev": 1.705, "hole_barrier_ev": 2.67, "r2scan_gap_at_one_k_point_ev": 1.901}, "mean_of_all_stacks": {"electron_barrier_ev": 1.953, "hole_barrier_ev": 2.42, "percent_with_a_gap": 100.0}, "partly_crystallised": false, "strongest_bragg_peak_of_the_cations": 0.198, "mean_atom_of_the_channel_faces": {"bonds_to_insulator_anions": 2.062, "bonds_to_insulator_cations": 0.125, "bonds_along_the_face": 0.0, "share_with_under_four_bonds": 0.125}, "largest_force_left_ev_angstrom": 0.051, "quench_ps": 13.8, "structure_from_learned_potential": {"lattice_angstrom": [[11.771, 0.0, 0.0], [0.0, 11.771, 0.0], [0.0, 0.0, 32.139]], "sites_fractional": [["Al", 0.0143, 0.9866, 0.4661], ["In", 0.2525, 0.2215, 0.4491], ["Al", 0.9805, 0.4582, 0.4573], ["In", 0.2895, 0.7801, 0.4601], ["Al", 0.5024, 0.9982, 0.4547], ["In", 0.7772, 0.2728, 0.4427], ["Al", 0.5133, 0.4976, 0.4655], ["In", 0.7829, 0.761, 0.4578], ["As", 0.1161, 0.3613, 0.4104], ["As", 0.3995, 0.118, 0.4046], ["As", 0.1212, 0.8649, 0.4153], ["As", 0.3974, 0.6243, 0.4171], ["As", 0.6107, 0.3797, 0.4106], ["As", 0.8947, 0.1091, 0.4134], ["As", 0.6214, 0.8657, 0.415], ["As", 0.8958, 0.6163, 0.4132], ["Al", 0.9988, 0.2427, 0.3656], ["In", 0.2461, 0.9948, 0.3662], ["Al", 0.0037, 0.7462, 0.3674], ["In", 0.2511, 0.5022, 0.3693], ["Al", 0.5033, 0.254, 0.3638], ["In", 0.7487, 0.9985, 0.3669], ["Al", 0.5021, 0.7479, 0.3672], ["In", 0.7519, 0.5046, 0.3661], ["As", 0.1142, 0.125, 0.3205], ["As", 0.3858, 0.375, 0.3205], ["As", 0.1142, 0.625, 0.3205], ["As", 0.3858, 0.875, 0.3205], ["As", 0.6142, 0.125, 0.3205], ["As", 0.8858, 0.375, 0.3205], ["As", 0.6142, 0.625, 0.3205], ["As", 0.8858, 0.875, 0.3205], ["Al", 0.0, 0.0, 0.2747], ["In", 0.25, 0.25, 0.2747], ["Al", 0.0, 0.5, 0.2747], ["In", 0.25, 0.75, 0.2747], ["Al", 0.5, 0.0, 0.2747], ["In", 0.75, 0.25, 0.2747], ["Al", 0.5, 0.5, 0.2747], ["In", 0.75, 0.75, 0.2747], ["As", 0.1142, 0.375, 0.2289], ["As", 0.3858, 0.125, 0.2289], ["As", 0.1142, 0.875, 0.2289], ["As", 0.3858, 0.625, 0.2289], ["As", 0.6142, 0.375, 0.2289], ["As", 0.8858, 0.125, 0.2289], ["As", 0.6142, 0.875, 0.2289], ["As", 0.8858, 0.625, 0.2289], ["Al", 0.0, 0.25, 0.1831], ["In", 0.25, 0.0, 0.1831], ["Al", 0.0, 0.75, 0.1831], ["In", 0.25, 0.5, 0.1831], ["Al", 0.5, 0.25, 0.1831], ["In", 0.75, 0.0, 0.1831], ["Al", 0.5, 0.75, 0.1831], ["In", 0.75, 0.5, 0.1831], ["As", 0.1142, 0.125, 0.1373], ["As", 0.3858, 0.375, 0.1373], ["As", 0.1142, 0.625, 0.1373], ["As", 0.3858, 0.875, 0.1373], ["As", 0.6142, 0.125, 0.1373], ["As", 0.8858, 0.375, 0.1373], ["As", 0.6142, 0.625, 0.1373], ["As", 0.8858, 0.875, 0.1373], ["Al", 0.9989, 0.0027, 0.0925], ["In", 0.2432, 0.2598, 0.0881], ["Al", 0.0011, 0.4974, 0.0919], ["In", 0.2518, 0.7468, 0.091], ["Al", 0.4985, 0.0041, 0.0942], ["In", 0.7414, 0.2615, 0.0906], ["Al", 0.493, 0.5039, 0.0896], ["In", 0.7476, 0.7517, 0.0904], ["As", 0.1119, 0.3928, 0.0395], ["As", 0.3998, 0.1374, 0.047], ["As", 0.1116, 0.8773, 0.0467], ["As", 0.3733, 0.6189, 0.0417], ["As", 0.6113, 0.3904, 0.0419], ["As", 0.8825, 0.1297, 0.0489], ["As", 0.5999, 0.875, 0.049], ["As", 0.8792, 0.614, 0.0484], ["Al", 0.9626, 0.2821, 0.0043], ["In", 0.2883, 0.9745, 0.015], ["Al", 0.9912, 0.7383, 0.0054], ["In", 0.2145, 0.5492, 0.9846], ["Al", 0.5226, 0.2484, 0.9952], ["In", 0.7257, 0.0147, 0.0098], ["Al", 0.4896, 0.7455, 0.9979], ["In", 0.7483, 0.5133, 0.9921], ["O", 0.5642, 0.1194, 0.7174], ["O", 0.4261, 0.3933, 0.486], ["N", 0.0504, 0.6955, 0.5397], ["O", 0.0307, 0.9881, 0.5232], ["Hf", 0.9165, 0.7377, 0.7336], ["Hf", 0.908, 0.4365, 0.6709], ["Si", 0.8732, 0.8875, 0.9429], ["N", 0.2199, 0.4543, 0.742], ["Hf", 0.6856, 0.9878, 0.8887], ["O", 0.4596, 0.8197, 0.6505], ["O", 0.6733, 0.5653, 0.5766], ["Si", 0.8038, 0.8679, 0.8072], ["O", 0.1168, 0.0073, 0.7448], ["O", 0.6442, 0.1685, 0.9765], ["O", 0.0288, 0.7724, 0.7788], ["Hf", 0.1349, 0.1325, 0.53], ["N", 0.9829, 0.1464, 0.8047], ["O", 0.3776, 0.2596, 0.7169], ["Si", 0.2868, 0.1328, 0.893], ["N", 0.3288, 0.8962, 0.7164], ["O", 0.7489, 0.5664, 0.9273], ["O", 0.2529, 0.0516, 0.5694], ["Si", 0.7842, 0.8261, 0.6356], ["Hf", 0.6429, 0.7107, 0.9262], ["O", 0.711, 0.9378, 0.6252], ["Si", 0.6785, 0.6492, 0.7854], ["O", 0.2313, 0.867, 0.6392], ["Hf", 0.4132, 0.5832, 0.6498], ["O", 0.1433, 0.9178, 0.8157], ["N", 0.8764, 0.1381, 0.7231], ["Hf", 0.8969, 0.3324, 0.5392], ["O", 0.0902, 0.8682, 0.5857], ["O", 0.5479, 0.6984, 0.7911], ["O", 0.5566, 0.5854, 0.8895], ["N", 0.0818, 0.6652, 0.9675], ["O", 0.1497, 0.1347, 0.9026], ["O", 0.4237, 0.4188, 0.7754], ["O", 0.0843, 0.439, 0.6745], ["O", 0.1307, 0.0924, 0.4684], ["N", 0.3144, 0.4969, 0.929], ["Si", 0.1531, 0.3574, 0.7737], ["N", 0.3112, 0.2, 0.5138], ["Hf", 0.1945, 0.042, 0.6276], ["O", 0.7906, 0.3563, 0.8414], ["Si", 0.332, 0.8261, 0.672], ["O", 0.7673, 0.7206, 0.5227], ["N", 0.1505, 0.2053, 0.661], ["O", 0.0357, 0.3989, 0.7951], ["O", 0.3049, 0.7244, 0.5238], ["O", 0.1314, 0.2468, 0.7417], ["O", 0.3181, 0.0824, 0.7675], ["O", 0.8831, 0.8338, 0.9889], ["Hf", 0.0408, 0.1161, 0.7063], ["O", 0.3927, 0.8786, 0.5706], ["O", 0.9158, 0.8674, 0.838], ["Hf", 0.3881, 0.6249, 0.8924], ["O", 0.3491, 0.5329, 0.8351], ["O", 0.0785, 0.7272, 0.8584], ["O", 0.8375, 0.9692, 0.7748], ["Hf", 0.1625, 0.0976, 0.7973], ["O", 0.0368, 0.2637, 0.5228], ["O", 0.784, 0.8177, 0.9136], ["N", 0.3006, 0.4549, 0.6422], ["O", 0.8403, 0.3459, 0.9821], ["O", 0.6921, 0.3349, 0.9147], ["O", 0.9884, 0.2068, 0.9566], ["Si", 0.4111, 0.746, 0.5552], ["Hf", 0.3926, 0.3572, 0.8364], ["O", 0.7984, 0.3637, 0.7055], ["O", 0.057, 0.1369, 0.5917], ["Hf", 0.5541, 0.8784, 0.6038], ["O", 0.2025, 0.6631, 0.7478], ["O", 0.2729, 0.7639, 0.913], ["N", 0.3397, 0.2686, 0.8898], ["O", 0.9529, 0.4817, 0.5614], ["Hf", 0.1342, 0.601, 0.6941], ["Hf", 0.688, 0.4773, 0.8761], ["O", 0.4665, 0.7111, 0.9424], ["N", 0.4487, 0.7928, 0.8634], ["N", 0.9366, 0.2962, 0.6286], ["Si", 0.3194, 0.352, 0.934], ["O", 0.3819, 0.9324, 0.4822], ["Si", 0.2462, 0.4339, 0.5926], ["Hf", 0.4134, 0.8773, 0.9188], ["Hf", 0.4483, 0.0676, 0.8162], ["O", 0.2316, 0.2913, 0.8088], ["O", 0.1546, 0.3325, 0.5918], ["O", 0.3633, 0.6639, 0.5942], ["O", 0.8025, 0.0119, 0.9467], ["O", 0.5311, 0.04, 0.5831], ["N", 0.5875, 0.5337, 0.6579], ["O", 0.0784, 0.5084, 0.4932], ["O", 0.7477, 0.1772, 0.7877], ["Hf", 0.8545, 0.1461, 0.6168], ["O", 0.7276, 0.1773, 0.6522], ["O", 0.7765, 0.1435, 0.8822], ["O", 0.5587, 0.3746, 0.8523], ["Si", 0.0868, 0.2437, 0.9235], ["Hf", 0.9472, 0.3007, 0.8328], ["O", 0.0204, 0.3124, 0.8872], ["O", 0.6344, 0.6862, 0.9863], ["O", 0.6684, 0.5725, 0.7415], ["Hf", 0.623, 0.1518, 0.5488], ["Si", 0.4618, 0.7961, 0.8119], ["O", 0.5845, 0.8964, 0.9274], ["O", 0.292, 0.0808, 0.8451], ["O", 0.0787, 0.7864, 0.7043], ["Hf", 0.1814, 0.7214, 0.5822], ["O", 0.8172, 0.547, 0.6396], ["O", 0.8864, 0.8213, 0.6016], ["Si", 0.6919, 0.5845, 0.6264], ["N", 0.7918, 0.1922, 0.5608], ["Hf", 0.2036, 0.8371, 0.7556], ["O", 0.1726, 0.5394, 0.5705], ["Hf", 0.9564, 0.8361, 0.5414], ["Si", 0.5819, 0.5059, 0.7107], ["Si", 0.4719, 0.306, 0.7515], ["O", 0.6873, 0.7284, 0.631], ["N", 0.0254, 0.008, 0.6569], ["N", 0.5632, 0.0886, 0.8627], ["N", 0.499, 0.2267, 0.7951], ["O", 0.4135, 0.308, 0.9673], ["Si", 0.0727, 0.2544, 0.6203], ["O", 0.3414, 0.0716, 0.6565], ["Si", 0.0537, 0.5516, 0.5394], ["Hf", 0.0291, 0.8416, 0.6462], ["N", 0.555, 0.0737, 0.5002], ["Hf", 0.7798, 0.2217, 0.9416], ["O", 0.5166, 0.2769, 0.549], ["O", 0.3947, 0.8658, 0.9847], ["O", 0.1003, 0.6718, 0.6346], ["Hf", 0.2351, 0.3416, 0.6907], ["N", 0.7821, 0.7507, 0.7758], ["O", 0.3446, 0.4033, 0.5605], ["O", 0.7138, 0.5751, 0.8251], ["Hf", 0.1079, 0.763, 0.9176], ["O", 0.9612, 0.5887, 0.7114], ["O", 0.7005, 0.8987, 0.8372], ["N", 0.8595, 0.3842, 0.4816], ["O", 0.4498, 0.5591, 0.7163], ["Hf", 0.34, 0.5754, 0.7705], ["N", 0.5544, 0.7508, 0.5555], ["O", 0.0018, 0.8937, 0.9246], ["O", 0.5962, 0.5815, 0.4984], ["Hf", 0.7171, 0.212, 0.7117], ["Hf", 0.6552, 0.228, 0.841], ["O", 0.4883, 0.9203, 0.7915], ["O", 0.3429, 0.0356, 0.9222], ["Si", 0.3978, 0.3152, 0.5262], ["O", 0.8614, 0.8127, 0.6778], ["O", 0.9068, 0.8744, 0.4807], ["Hf", 0.4034, 0.0661, 0.7129], ["Si", 0.8662, 0.106, 0.7752], ["O", 0.5784, 0.3647, 0.7235], ["O", 0.299, 0.688, 0.6763], ["Si", 0.6515, 0.6522, 0.5369], ["Hf", 0.3995, 0.0311, 0.5338], ["O", 0.186, 0.3137, 0.9482], ["Si", 0.0408, 0.8233, 0.8259], ["O", 0.3402, 0.7522, 0.79]]}, "structure_after_r2scan": {"lattice_angstrom": [[11.771, 0.0, 0.0], [0.0, 11.771, 0.0], [0.0, 0.0, 32.139]], "sites_fractional": [["Al", 0.0112, 0.9884, 0.4666], ["In", 0.251, 0.2216, 0.4495], ["Al", 0.9795, 0.4611, 0.457], ["In", 0.2865, 0.7825, 0.4598], ["Al", 0.5009, 0.0003, 0.4555], ["In", 0.7726, 0.2731, 0.4431], ["Al", 0.5093, 0.5011, 0.4651], ["In", 0.7807, 0.761, 0.4579], ["As", 0.1161, 0.3623, 0.4109], ["As", 0.398, 0.1186, 0.4049], ["As", 0.1186, 0.866, 0.4157], ["As", 0.395, 0.6273, 0.4168], ["As", 0.6071, 0.3803, 0.4111], ["As", 0.8934, 0.1116, 0.414], ["As", 0.6198, 0.8662, 0.4157], ["As", 0.8945, 0.618, 0.413], ["Al", 0.9991, 0.2436, 0.3658], ["In", 0.2455, 0.9944, 0.3664], ["Al", 0.003, 0.7467, 0.3671], ["In", 0.2509, 0.5025, 0.3692], ["Al", 0.5025, 0.2535, 0.3639], ["In", 0.7487, 0.9985, 0.3675], ["Al", 0.5021, 0.7486, 0.3671], ["In", 0.7511, 0.5039, 0.3665], ["As", 0.1142, 0.125, 0.3205], ["As", 0.3858, 0.375, 0.3205], ["As", 0.1142, 0.625, 0.3205], ["As", 0.3858, 0.875, 0.3205], ["As", 0.6142, 0.125, 0.3205], ["As", 0.8858, 0.375, 0.3205], ["As", 0.6142, 0.625, 0.3205], ["As", 0.8858, 0.875, 0.3205], ["Al", 0.0, 0.0, 0.2747], ["In", 0.25, 0.25, 0.2747], ["Al", 0.0, 0.5, 0.2747], ["In", 0.25, 0.75, 0.2747], ["Al", 0.5, 0.0, 0.2747], ["In", 0.75, 0.25, 0.2747], ["Al", 0.5, 0.5, 0.2747], ["In", 0.75, 0.75, 0.2747], ["As", 0.1142, 0.375, 0.2289], ["As", 0.3858, 0.125, 0.2289], ["As", 0.1142, 0.875, 0.2289], ["As", 0.3858, 0.625, 0.2289], ["As", 0.6142, 0.375, 0.2289], ["As", 0.8858, 0.125, 0.2289], ["As", 0.6142, 0.875, 0.2289], ["As", 0.8858, 0.625, 0.2289], ["Al", 0.0, 0.25, 0.1831], ["In", 0.25, 0.0, 0.1831], ["Al", 0.0, 0.75, 0.1831], ["In", 0.25, 0.5, 0.1831], ["Al", 0.5, 0.25, 0.1831], ["In", 0.75, 0.0, 0.1831], ["Al", 0.5, 0.75, 0.1831], ["In", 0.75, 0.5, 0.1831], ["As", 0.1142, 0.125, 0.1373], ["As", 0.3858, 0.375, 0.1373], ["As", 0.1142, 0.625, 0.1373], ["As", 0.3858, 0.875, 0.1373], ["As", 0.6142, 0.125, 0.1373], ["As", 0.8858, 0.375, 0.1373], ["As", 0.6142, 0.625, 0.1373], ["As", 0.8858, 0.875, 0.1373], ["Al", 0.9976, 0.0037, 0.0922], ["In", 0.2414, 0.261, 0.0884], ["Al", 0.0001, 0.4976, 0.0914], ["In", 0.2502, 0.7487, 0.0909], ["Al", 0.4966, 0.005, 0.0939], ["In", 0.7402, 0.2623, 0.0907], ["Al", 0.4908, 0.505, 0.0893], ["In", 0.746, 0.7535, 0.0909], ["As", 0.1096, 0.3912, 0.0386], ["As", 0.3958, 0.1384, 0.0472], ["As", 0.1097, 0.8777, 0.0462], ["As", 0.3696, 0.6197, 0.0413], ["As", 0.6067, 0.3885, 0.0419], ["As", 0.8806, 0.1314, 0.0481], ["As", 0.5978, 0.8747, 0.0491], ["As", 0.8757, 0.6148, 0.0488], ["Al", 0.9571, 0.2835, 0.0028], ["In", 0.2829, 0.9788, 0.0133], ["Al", 0.988, 0.7391, 0.0059], ["In", 0.2099, 0.5487, 0.9845], ["Al", 0.5132, 0.2483, 0.9952], ["In", 0.7207, 0.0177, 0.0105], ["Al", 0.4853, 0.7483, 0.9979], ["In", 0.743, 0.514, 0.9938], ["O", 0.5618, 0.1209, 0.7164], ["O", 0.4208, 0.399, 0.4863], ["N", 0.0473, 0.6975, 0.5407], ["O", 0.0238, 0.9919, 0.5236], ["Hf", 0.9111, 0.7364, 0.7333], ["Hf", 0.9032, 0.4395, 0.6695], ["Si", 0.8696, 0.888, 0.9444], ["N", 0.2115, 0.454, 0.7424], ["Hf", 0.6831, 0.9874, 0.8891], ["O", 0.4548, 0.8235, 0.6504], ["O", 0.6653, 0.5668, 0.5763], ["Si", 0.7969, 0.8668, 0.8077], ["O", 0.1128, 0.0075, 0.7438], ["O", 0.636, 0.1685, 0.9765], ["O", 0.0224, 0.7687, 0.779], ["Hf", 0.1305, 0.1355, 0.5302], ["N", 0.9833, 0.1395, 0.8026], ["O", 0.3733, 0.2607, 0.7177], ["Si", 0.2812, 0.1339, 0.8931], ["N", 0.3224, 0.8974, 0.716], ["O", 0.7402, 0.563, 0.9284], ["O", 0.248, 0.0542, 0.5697], ["Si", 0.7768, 0.8275, 0.6353], ["Hf", 0.64, 0.7114, 0.9275], ["O", 0.7035, 0.9399, 0.6255], ["Si", 0.6729, 0.6503, 0.7855], ["O", 0.2261, 0.8675, 0.6387], ["Hf", 0.4082, 0.5848, 0.6494], ["O", 0.1391, 0.9157, 0.815], ["N", 0.8656, 0.137, 0.7235], ["Hf", 0.8935, 0.336, 0.5379], ["O", 0.0832, 0.8709, 0.5858], ["O", 0.543, 0.7, 0.7916], ["O", 0.5516, 0.5951, 0.8883], ["N", 0.0768, 0.6654, 0.9674], ["O", 0.144, 0.1344, 0.9022], ["O", 0.4184, 0.4196, 0.7756], ["O", 0.079, 0.4378, 0.6743], ["O", 0.13, 0.0917, 0.4693], ["N", 0.3107, 0.4991, 0.9283], ["Si", 0.1442, 0.3566, 0.7738], ["N", 0.3096, 0.2029, 0.5143], ["Hf", 0.1887, 0.0428, 0.6275], ["O", 0.7815, 0.3652, 0.8433], ["Si", 0.3269, 0.8272, 0.6716], ["O", 0.7644, 0.7225, 0.5232], ["N", 0.1437, 0.2067, 0.6614], ["O", 0.0227, 0.391, 0.794], ["O", 0.3011, 0.725, 0.5235], ["O", 0.1274, 0.2462, 0.7412], ["O", 0.3149, 0.0815, 0.7676], ["O", 0.8797, 0.8354, 0.9905], ["Hf", 0.0329, 0.1173, 0.7069], ["O", 0.3862, 0.8792, 0.5706], ["O", 0.9115, 0.8687, 0.8372], ["Hf", 0.383, 0.6305, 0.8924], ["O", 0.3425, 0.5357, 0.8348], ["O", 0.0744, 0.728, 0.8588], ["O", 0.821, 0.9719, 0.776], ["Hf", 0.1585, 0.097, 0.7971], ["O", 0.0339, 0.2671, 0.5223], ["O", 0.7831, 0.8148, 0.9152], ["N", 0.2948, 0.4575, 0.6429], ["O", 0.8335, 0.3476, 0.9812], ["O", 0.6795, 0.3271, 0.9121], ["O", 0.9806, 0.2096, 0.9547], ["Si", 0.4073, 0.7472, 0.5547], ["Hf", 0.3838, 0.3616, 0.8368], ["O", 0.7921, 0.3652, 0.7027], ["O", 0.0507, 0.1395, 0.5919], ["Hf", 0.5478, 0.8807, 0.6035], ["O", 0.1967, 0.6633, 0.747], ["O", 0.2682, 0.7674, 0.9155], ["N", 0.3341, 0.2692, 0.8898], ["O", 0.9512, 0.4835, 0.5615], ["Hf", 0.1286, 0.6009, 0.6938], ["Hf", 0.6792, 0.4806, 0.8761], ["O", 0.4629, 0.7144, 0.9423], ["N", 0.4351, 0.7989, 0.8624], ["N", 0.9314, 0.2976, 0.6281], ["Si", 0.3118, 0.3539, 0.9334], ["O", 0.3802, 0.9348, 0.4826], ["Si", 0.2425, 0.4361, 0.593], ["Hf", 0.4091, 0.8814, 0.9189], ["Hf", 0.4452, 0.0682, 0.8165], ["O", 0.2243, 0.2928, 0.8089], ["O", 0.1518, 0.3336, 0.592], ["O", 0.3615, 0.665, 0.5941], ["O", 0.7972, 0.0114, 0.9473], ["O", 0.5237, 0.0425, 0.5828], ["N", 0.5831, 0.5347, 0.658], ["O", 0.0763, 0.5105, 0.4933], ["O", 0.7609, 0.1891, 0.7953], ["Hf", 0.8556, 0.1462, 0.6141], ["O", 0.7241, 0.177, 0.6484], ["O", 0.7735, 0.143, 0.8829], ["O", 0.5473, 0.3808, 0.8536], ["Si", 0.0779, 0.2447, 0.9208], ["Hf", 0.9289, 0.2926, 0.83], ["O", 0.0104, 0.305, 0.8829], ["O", 0.6288, 0.6867, 0.9873], ["O", 0.6618, 0.5724, 0.742], ["Hf", 0.6195, 0.1543, 0.5494], ["Si", 0.4561, 0.7986, 0.8111], ["O", 0.581, 0.8959, 0.9268], ["O", 0.2885, 0.081, 0.8454], ["O", 0.0702, 0.7868, 0.7044], ["Hf", 0.1778, 0.726, 0.5827], ["O", 0.8122, 0.5506, 0.6385], ["O", 0.8786, 0.8251, 0.6012], ["Si", 0.6857, 0.5862, 0.6258], ["N", 0.7918, 0.1921, 0.5587], ["Hf", 0.1983, 0.838, 0.7549], ["O", 0.1702, 0.5419, 0.5707], ["Hf", 0.9515, 0.8369, 0.5413], ["Si", 0.5761, 0.5068, 0.7106], ["Si", 0.4686, 0.3066, 0.7522], ["O", 0.6795, 0.7302, 0.6301], ["N", 0.0201, 0.0088, 0.657], ["N", 0.5595, 0.0882, 0.8636], ["N", 0.4963, 0.228, 0.796], ["O", 0.4019, 0.3085, 0.9682], ["Si", 0.0682, 0.2576, 0.6204], ["O", 0.334, 0.0737, 0.6574], ["Si", 0.0518, 0.5538, 0.5394], ["Hf", 0.0207, 0.8425, 0.6462], ["N", 0.5529, 0.0766, 0.5009], ["Hf", 0.7721, 0.2218, 0.9419], ["O", 0.5152, 0.2808, 0.5483], ["O", 0.3937, 0.8699, 0.9848], ["O", 0.0963, 0.6745, 0.6348], ["Hf", 0.2301, 0.3414, 0.691], ["N", 0.777, 0.7506, 0.7757], ["O", 0.3427, 0.4047, 0.5617], ["O", 0.7084, 0.5772, 0.8253], ["Hf", 0.1033, 0.765, 0.9183], ["O", 0.9553, 0.5882, 0.7109], ["O", 0.6949, 0.8911, 0.8392], ["N", 0.8573, 0.3879, 0.4805], ["O", 0.4436, 0.5594, 0.7161], ["Hf", 0.3342, 0.5759, 0.7703], ["N", 0.5501, 0.7548, 0.5542], ["O", 0.9982, 0.8954, 0.926], ["O", 0.5937, 0.5842, 0.4978], ["Hf", 0.712, 0.2122, 0.707], ["Hf", 0.6491, 0.2335, 0.8452], ["O", 0.4856, 0.9223, 0.7906], ["O", 0.3364, 0.0387, 0.9235], ["Si", 0.3948, 0.3191, 0.5263], ["O", 0.8535, 0.8126, 0.6775], ["O", 0.9055, 0.874, 0.4806], ["Hf", 0.3995, 0.0666, 0.713], ["Si", 0.8607, 0.1051, 0.7757], ["O", 0.5727, 0.3659, 0.7232], ["O", 0.2946, 0.6895, 0.676], ["Si", 0.6471, 0.6553, 0.5365], ["Hf", 0.3949, 0.0339, 0.534], ["O", 0.175, 0.3194, 0.945], ["Si", 0.036, 0.8221, 0.8256], ["O", 0.3365, 0.7532, 0.7882]]}, "definitions": "The barrier for holes is the channel's valence edge less the insulator's, and that for electrons is the insulator's conduction edge less the channel's. By our own rule, the glass's valence edge passes over one filled level for every 20 anions, which in oxides usually puts it 0.2 to 0.7 eV under the highest, and with nitrogen can put it further. Its conduction edge passes over up to as many empty levels that are spread over fewer than ten atoms.", "run_times": ["r²SCAN and HSE06 on the channel's crystal in our DFT code (8 atoms): 322 s on 16 vCPUs (Intel Xeon).", "melt, quench and vibrations of the glass with PET-MAD, 6 runs (107 atoms): 1,753 to 2,466 s each on 4 vCPUs (AMD EPYC).", "r²SCAN relaxation of the glass in our DFT code, 6 runs (107 atoms): 233 to 1,098 s each on 16 vCPUs (Intel Xeon).", "levels of the glass in our DFT code, once with HSE06 and twice with dielectric-dependent PBE0, 6 runs (107 atoms): 593 to 858 s each on 16 vCPUs (Intel Xeon).", "melt and quench of the insulator on the channel with PET-MAD, 10 runs (248 atoms): 673 to 1,299 s each on 16 vCPUs (AMD EPYC, Intel Xeon).", "r²SCAN relaxation of the stack in our DFT code, 10 runs (248 atoms): 356 to 1,072 s each on 16 vCPUs (AMD EPYC, Intel Xeon)."]}